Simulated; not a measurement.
{"subject": "Diffusion of the N interstitial along the Σ3 (111)[1-10] symmetric tilt boundary of TiN (rock salt)", "series": ["Interstitials diffusing along the Σ3 (111)[1-10] symmetric tilt boundary of TiN (rock salt), in which the moving element changes", "Diffusion of the N interstitial along grain boundaries of TiN (rock salt), in which the boundary changes"], "method": "Plane-wave PAW r²SCAN, at a cutoff of 510 eV, with no spin–orbit coupling, zero-point energy, tunnelling or entropy. The periodic cell has 180 sites and one defect, 9.0 Å from its images. Its size is fixed, as are the atoms at its second boundary, 12.3 Å away. The perfect crystal's cell has 128 sites, and meshes that are about as dense. A learned potential proposed the defect's forms and the hops between them, some of several atoms at once, within about 4.5 Å of the boundary. An optimiser of ours then relaxed on r²SCAN's forces the forms that might be lowest, and the forms and saddles of the lowest routes, aiming at 0.03 eV/Å, on 6 k-points and with a Gaussian smearing of 0.25 eV. Those runs had no spin. Hops in which atoms pass from site to site in a ring round the cell were left out. Each relaxed hop was traced from end to end, in steps that move no atom by more than about 1 Å, so a short one may have no points but its ends and its top. No frequencies were calculated. Each energy is a single point on 34 k-points, with a search for lower electronic states, extrapolated from a smearing of 0.15 eV. There the program solves a few k-points and interpolates to the rest, and the search's trials take a coarser mesh. The other methods are such single points on r²SCAN's deciding structures, on 34 k-points, scaled to their own volume of TiN: PBEsol (480 eV, lengths × 0.9931) and RPBE (480 eV, lengths × 1.01). Lengths, charges and moments are r²SCAN's. A route is a chain of hops that carries the defect on without end, at least partly along the named direction, and its migration barrier is its highest point over that defect's lowest form. Of the host's atoms only N was sent from site to site, so forms and routes with antisites weren't sought, though any that turned up count. They could raise or lower the barrier. The clean boundary has the crystal's composition, and a strongly bound defect may mean that a real one doesn't. Each migration barrier counts from the lowest state in its own cell, so where the boundary binds the mover it can have a higher one than the crystal and still carry more.", "known_errors": "In random cases without a gap, a second search, twice as hard and on another potential, changed the easiest direction's value by 0.03 eV on average (2% of the mean value), and by over 0.1 eV in 4 of 32, and the other direction's by 0.02 eV on average (1% of the mean value), and by over 0.1 eV in 3 of 32. In tests, mostly of metals' grain boundaries, a new search in a cell of about twice the area changed the easiest direction's value by 0.15 eV on average (8% of the mean value), and by over 0.1 eV in 7 of 12, and the other direction's by 0.13 eV on average (6% of the mean value), and by over 0.1 eV in 3 of 11. One ordered boundary or interface at 0 K isn't a real one, which is more disordered and has many routes.", "lab_check": "Too few measurements could be compared to pass or fail our migration barriers in conducting compounds. The mean error of r²SCAN was 1.56 eV for 3 loosely measured activation energies of guests in films of TiN (205% of their size, with all of ours too high). Such measurements disagree widely, and a film may have open gaps between its grains.", "clean_boundary": {"method": "r²SCAN", "crystal": "rock salt", "sigma": 3, "disorientation_deg": 60.0, "energy_J_m2": 0.437, "excess_volume_A": 0.09, "roomiest_hole_radius_A": 1.84, "roomiest_hole_radius_in_the_bulk_A": 1.83, "repeat_in_coincidence_cells": 1, "found_by": "A search of 1,149 trials on interatomic potentials, ranked by the learned PET-MAD, varied the grains' slide, the boundary's number of atoms and its repeat, at the crystal's composition. r²SCAN relaxed the lowest candidates, and this is the lowest of those that ended soundly, or the simplest that ties with it."}, "in_the_perfect_crystal": [{"defect": "the N interstitial", "searched": {"PET-MAD": {"starts": 35, "forms": 3, "paths": 204}, "r²SCAN": {"forms": 3, "paths": 4, "further_tops_looked_at": 3}}, "forms": [{"form": "A", "N_atom_farthest_off_a_site": {"neighbours_A": {"N": [1.34]}, "next_atom_beyond_those_A": 1.93, "Voronoi_volume_A3": 7.8, "from_the_nearest_N_site_A": 0.67, "Bader_charge_e": -1.05}, "over_the_lowest_form_eV": {"r²SCAN": 0.0}}, {"form": "B", "N_atom_farthest_off_a_site": {"neighbours_A": {"N": [1.34]}, "next_atom_beyond_those_A": 1.93, "Voronoi_volume_A3": 7.8, "from_the_nearest_N_site_A": 0.67, "Bader_charge_e": -1.05}, "over_the_lowest_form_eV": {"r²SCAN": 0.0}}, {"form": "C", "N_atom_farthest_off_a_site": {"neighbours_A": {"Ti": [1.86, 1.86, 1.86, 1.87], "N": [2.14, 2.14, 2.14, 2.14]}, "next_atom_beyond_those_A": 3.5, "Voronoi_volume_A3": 6.8, "from_the_nearest_N_site_A": 1.83, "Bader_charge_e": -1.23}, "host_atoms_well_off_their_sites": 1, "over_the_lowest_form_eV": {"r²SCAN": 0.64}}], "main_hops": [{"hop": 1, "between_forms": ["B", "C"], "atoms_that_move_A": [["N", 1.34]], "N_at_the_top": {"neighbours_A": {"N": [1.69, 2.25, 2.25, 2.25], "Ti": [1.87, 1.87, 1.87, 2.16]}, "next_atom_beyond_those_A": 3.2, "Voronoi_volume_A3": 6.9, "Bader_charge_e": -1.08}, "top_over_its_two_ends_eV": {"r²SCAN": [1.24, 0.6]}, "top_over_the_lowest_form_eV": {"r²SCAN": 1.24}}], "lowest_route_in_any_direction": {"hops_in_a_repeat": 2, "repeat_A": 3.0, "highest_hop": 1, "migration_barrier_eV": {"r²SCAN": 1.24, "PBEsol": 1.22, "RPBE": 1.18}}}], "at_the_boundary": [{"defect": "the N interstitial", "searched": {"PET-MAD": {"starts": 60, "forms": 11, "paths": 529}, "r²SCAN": {"forms": 7, "paths": 6, "further_tops_looked_at": 2}}, "forms": [{"form": "A", "N_atom_farthest_off_a_site": {"height_A": 1.2, "neighbours_A": {"N": [1.34]}, "next_atom_beyond_those_A": 1.93, "Voronoi_volume_A3": 7.9, "from_the_nearest_N_site_A": 0.68, "Bader_charge_e": -1.05}, "over_the_lowest_form_eV": {"r²SCAN": 0.0}}, {"form": "B", "N_atom_farthest_off_a_site": {"height_A": 0.39, "neighbours_A": {"Ti": [1.86, 1.86, 1.86, 1.93]}, "next_atom_beyond_those_A": 2.21, "Voronoi_volume_A3": 7.2, "from_the_nearest_N_site_A": 1.95, "Bader_charge_e": -1.26}, "host_atoms_well_off_their_sites": 1, "over_the_lowest_form_eV": {"r²SCAN": 0.08}}, {"form": "C", "N_atom_farthest_off_a_site": {"height_A": 3.7, "neighbours_A": {"N": [1.34]}, "next_atom_beyond_those_A": 1.94, "Voronoi_volume_A3": 7.8, "from_the_nearest_N_site_A": 0.67, "Bader_charge_e": -1.05}, "over_the_lowest_form_eV": {"r²SCAN": 0.52}}, {"form": "D", "N_atom_farthest_off_a_site": {"height_A": 3.18, "neighbours_A": {"N": [1.34]}, "next_atom_beyond_those_A": 1.94, "Voronoi_volume_A3": 7.9, "from_the_nearest_N_site_A": 0.68, "Bader_charge_e": -1.06}, "over_the_lowest_form_eV": {"r²SCAN": 0.56}}, {"form": "E", "N_atom_farthest_off_a_site": {"height_A": 2.06, "neighbours_A": {"N": [1.33]}, "next_atom_beyond_those_A": 1.94, "Voronoi_volume_A3": 7.8, "from_the_nearest_N_site_A": 0.76, "Bader_charge_e": -0.97}, "over_the_lowest_form_eV": {"r²SCAN": 0.68}}, {"form": "F", "N_atom_farthest_off_a_site": {"height_A": 4.33, "neighbours_A": {"Ti": [1.87, 1.87, 1.87, 1.87], "N": [2.15, 2.15, 2.15, 2.15]}, "next_atom_beyond_those_A": 3.5, "Voronoi_volume_A3": 6.8, "from_the_nearest_N_site_A": 1.83, "Bader_charge_e": -1.24}, "host_atoms_well_off_their_sites": 1, "over_the_lowest_form_eV": {"r²SCAN": 1.16}}], "main_hops": [{"hop": 1, "between_forms": ["B", "A"], "atoms_that_move_A": [["N", 1.43]], "N_at_the_top": {"height_A": 0.62, "neighbours_A": {"N": [1.69], "Ti": [1.87, 1.87, 1.91]}, "next_atom_beyond_those_A": 2.15, "Voronoi_volume_A3": 7.2, "Bader_charge_e": -1.09}, "top_over_its_two_ends_eV": {"r²SCAN": [0.86, 0.94]}, "top_over_the_lowest_form_eV": {"r²SCAN": 0.94}}], "lowest_route_along_[1-10]": {"hops_in_a_repeat": 2, "repeat_A": {"[1-10]": 2.99, "[11-2]": 0.0}, "highest_hop": 1, "migration_barrier_eV": {"r²SCAN": 0.94, "PBEsol": 1.0, "RPBE": 0.98}}, "lowest_route_along_[11-2]": {"hops_in_a_repeat": 2, "repeat_A": {"[1-10]": 1.5, "[11-2]": 2.59}, "highest_hop": 1, "migration_barrier_eV": {"r²SCAN": 0.94, "PBEsol": 1.0, "RPBE": 0.98}}}], "result": {"in the perfect crystal": {"migration_barrier_eV": {"r²SCAN": 1.24, "PBEsol": 1.22, "RPBE": 1.18}}, "along [1-10]": {"migration_barrier_eV": {"r²SCAN": 0.94, "PBEsol": 1.0, "RPBE": 0.98}}, "along [11-2]": {"migration_barrier_eV": {"r²SCAN": 0.94, "PBEsol": 1.0, "RPBE": 0.98}}, "segregation_energy_eV_negative_if_bound": {"r²SCAN": -0.72, "PBEsol": -0.72, "RPBE": -0.66}, "easiest_top_over_the_lowest_state_in_the_perfect_crystal_eV": {"r²SCAN": 0.23, "PBEsol": 0.28, "RPBE": 0.31}, "easiest_direction_less_the_perfect_crystal_eV": {"r²SCAN": -0.29, "PBEsol": -0.22, "RPBE": -0.2}, "agreement": "The methods agree on the sign. In r²SCAN, PBEsol and RPBE the migration barrier is lower along the boundary. They span 0.09 eV, or 31% of the largest.", "with_the_segregation_energy_counted": {"about": "That difference plus the segregation energy is the change in the activation energy of the flux that this defect carries, while it's dilute and in equilibrium with the perfect crystal. A strongly bound one soon fills its sites, and then gains less. Another defect may carry more.", "easiest_direction_less_the_perfect_crystal_eV": {"r²SCAN": -1.01, "PBEsol": -0.94, "RPBE": -0.87}, "agreement": "The methods agree on the sign. In r²SCAN, PBEsol and RPBE that flux has a lower activation energy along the boundary. They span 0.14 eV, or 14% of the largest."}, "log10_rates": {"about": "The common logarithm of (kT/h) exp(−E/kT), per second, with that migration barrier as E. The prefactor is assumed, and entropies and correlation are left out, so it may be off by a few powers of ten. It's for a defect that is already there.", "at_100_C": {"easiest direction": {"r²SCAN": 0.2, "PBEsol": -0.6, "RPBE": -0.3, "spread": 0.8}, "perfect crystal": {"r²SCAN": -3.9, "PBEsol": -3.6, "RPBE": -3.0, "spread": 0.9}}, "at_400_C": {"easiest direction": {"r²SCAN": 6.1, "PBEsol": 5.7, "RPBE": 5.8, "spread": 0.4}, "perfect crystal": {"r²SCAN": 3.9, "PBEsol": 4.0, "RPBE": 4.3, "spread": 0.4}}}}, "structures": {"of": "the N interstitial, at the boundary, relaxed in r²SCAN", "cell_A": [[8.9778, 0.0, 0.0], [4.4889, 7.775, 0.0], [0.0, 0.0, 24.6156]], "boundary_at_z_A": 12.31, "symbols": "Ti Ti Ti Ti Ti Ti Ti Ti Ti N N N N N N N N N N N N N N N N N N Ti Ti Ti Ti Ti Ti Ti Ti Ti Ti Ti Ti Ti Ti Ti Ti Ti Ti Ti Ti Ti Ti Ti Ti Ti Ti Ti Ti Ti Ti Ti Ti Ti Ti Ti Ti Ti Ti Ti Ti Ti Ti Ti Ti Ti Ti Ti Ti Ti Ti Ti Ti Ti Ti Ti Ti Ti Ti Ti Ti Ti Ti Ti Ti Ti Ti Ti Ti Ti Ti Ti Ti Ti Ti Ti Ti Ti Ti Ti Ti Ti N N N N N N N N N N N N N N N N N N N N N N N N N N N N N N N N N N N N N N N N N N N N N N N N N N N N N N N N N N N N N N N N N N N N N N N N N", "lowest_form_A": [[3.74, 2.16, 0.0], [5.24, 4.75, 0.0], [6.73, 7.34, 0.0], [6.73, 2.16, 0.0], [8.23, 4.75, 0.0], [9.73, 7.34, 0.0], [9.73, 2.16, 0.0], [11.22, 4.75, 0.0], [12.72, 7.34, 0.0], [0.75, 0.43, 1.29], [0.75, 0.43, 23.32], [2.24, 3.02, 1.29], [2.24, 3.02, 23.32], [3.74, 5.62, 1.29], [3.74, 5.62, 23.32], [3.74, 0.43, 1.29], [3.74, 0.43, 23.32], [5.24, 3.02, 1.29], [5.24, 3.02, 23.32], [6.73, 5.62, 1.29], [6.73, 5.62, 23.32], [6.73, 0.43, 1.29], [6.73, 0.43, 23.32], [8.23, 3.02, 1.29], [8.23, 3.02, 23.32], [9.73, 5.62, 1.29], [9.73, 5.62, 23.32], [2.24, 1.3, 2.47], [0.75, 0.45, 4.93], [3.74, 2.19, 7.34], [2.24, 1.35, 9.78], [0.6, 0.54, 12.17], [2.24, 1.18, 14.69], [3.73, 2.12, 17.25], [0.75, 0.41, 19.68], [2.24, 1.29, 22.14], [3.74, 3.89, 2.47], [2.24, 3.05, 4.93], [5.24, 4.78, 7.35], [3.74, 3.93, 9.81], [2.24, 3.05, 12.3], [3.73, 3.83, 14.8], [5.24, 4.72, 17.27], [2.24, 3.0, 19.69], [3.74, 3.88, 22.13], [5.24, 6.48, 2.48], [3.74, 5.64, 4.93], [6.73, 7.37, 7.35], [5.25, 6.53, 9.8], [3.72, 5.62, 12.31], [5.12, 6.38, 14.93], [6.73, 7.32, 17.24], [3.74, 5.59, 19.69], [5.24, 6.47, 22.14], [5.24, 1.3, 2.47], [3.74, 0.45, 4.93], [6.73, 2.19, 7.35], [5.25, 1.35, 9.77], [3.88, 0.54, 12.17], [5.25, 1.27, 14.8], [6.73, 2.14, 17.25], [3.74, 0.41, 19.68], [5.24, 1.29, 22.14], [6.73, 3.89, 2.47], [5.24, 3.05, 4.93], [8.22, 4.78, 7.35], [6.73, 3.95, 9.84], [5.25, 3.06, 12.3], [6.73, 3.88, 14.78], [8.22, 4.72, 17.27], [5.24, 3.0, 19.68], [6.73, 3.88, 22.14], [8.23, 6.48, 2.48], [6.73, 5.64, 4.93], [9.72, 7.37, 7.35], [8.22, 6.53, 9.8], [6.73, 5.63, 12.31], [8.35, 6.38, 14.93], [9.74, 7.32, 17.28], [6.73, 5.6, 19.68], [8.23, 6.47, 22.14], [8.23, 1.3, 2.47], [6.73, 0.45, 4.93], [9.73, 2.19, 7.34], [8.21, 1.35, 9.77], [6.73, 0.46, 12.29], [8.22, 1.27, 14.8], [9.73, 2.12, 17.25], [6.73, 0.41, 19.68], [8.23, 1.29, 22.14], [9.72, 3.89, 2.47], [8.23, 3.05, 4.93], [11.22, 4.78, 7.35], [9.72, 3.93, 9.81], [8.21, 3.06, 12.3], [9.73, 3.83, 14.8], [11.22, 4.73, 17.26], [8.23, 3.0, 19.68], [9.73, 3.88, 22.13], [11.22, 6.48, 2.48], [9.73, 5.64, 4.93], [12.72, 7.37, 7.35], [11.22, 6.53, 9.82], [9.74, 5.62, 12.31], [11.22, 6.45, 14.8], [12.7, 7.32, 17.28], [9.73, 5.59, 19.69], [11.22, 6.47, 22.14], [3.74, 2.17, 3.69], [2.24, 1.32, 6.14], [0.75, 0.47, 8.57], [3.75, 2.22, 10.97], [3.76, 2.16, 13.58], [0.73, 0.41, 16.03], [2.24, 1.27, 18.47], [3.74, 2.14, 20.92], [5.24, 4.76, 3.69], [3.74, 3.91, 6.14], [2.24, 3.07, 8.58], [5.23, 4.8, 11.01], [5.21, 4.72, 13.62], [2.24, 2.94, 16.0], [3.74, 3.85, 18.48], [5.24, 4.74, 20.92], [6.73, 7.36, 3.69], [5.24, 6.5, 6.14], [3.74, 5.65, 8.58], [6.73, 7.41, 11.0], [7.4, 7.31, 13.51], [3.69, 5.54, 16.07], [5.24, 6.46, 18.48], [6.73, 7.33, 20.92], [6.73, 2.17, 3.69], [5.24, 1.32, 6.14], [3.74, 0.47, 8.57], [6.73, 2.21, 10.98], [6.73, 2.16, 13.6], [3.76, 0.41, 16.03], [5.24, 1.28, 18.47], [6.73, 2.14, 20.92], [8.23, 4.76, 3.69], [6.73, 3.91, 6.14], [5.24, 3.07, 8.58], [8.23, 4.8, 11.01], [8.25, 4.72, 13.62], [5.24, 2.99, 16.02], [6.73, 3.86, 18.48], [8.23, 4.74, 20.92], [9.72, 7.36, 3.69], [8.23, 6.5, 6.14], [6.73, 5.65, 8.59], [9.75, 7.37, 10.98], [9.81, 7.32, 13.61], [6.73, 5.59, 16.02], [8.23, 6.46, 18.48], [9.73, 7.33, 20.92], [9.73, 2.17, 3.69], [8.23, 1.32, 6.14], [6.73, 0.46, 8.57], [9.72, 2.22, 10.97], [9.7, 2.17, 13.58], [6.73, 0.4, 16.02], [8.23, 1.28, 18.47], [9.72, 2.14, 20.92], [11.22, 4.76, 3.69], [9.72, 3.91, 6.14], [8.23, 3.07, 8.58], [11.22, 4.79, 11.0], [11.22, 4.73, 13.6], [8.23, 2.99, 16.02], [9.72, 3.85, 18.48], [11.22, 4.74, 20.92], [12.72, 7.36, 3.69], [11.22, 6.5, 6.14], [9.72, 5.65, 8.58], [12.69, 7.37, 10.98], [12.63, 7.32, 13.61], [9.77, 5.54, 16.07], [11.22, 6.45, 18.49], [12.72, 7.33, 20.92], [6.06, 7.31, 13.51]], "top_of_the_easiest_route_A": [[3.74, 2.16, 0.0], [5.24, 4.75, 0.0], [6.73, 7.34, 0.0], [6.73, 2.16, 0.0], [8.23, 4.75, 0.0], [9.73, 7.34, 0.0], [9.73, 2.16, 0.0], [11.22, 4.75, 0.0], [12.72, 7.34, 0.0], [0.75, 0.43, 1.29], [0.75, 0.43, 23.32], [2.24, 3.02, 1.29], [2.24, 3.02, 23.32], [3.74, 5.62, 1.29], [3.74, 5.62, 23.32], [3.74, 0.43, 1.29], [3.74, 0.43, 23.32], [5.24, 3.02, 1.29], [5.24, 3.02, 23.32], [6.73, 5.62, 1.29], [6.73, 5.62, 23.32], [6.73, 0.43, 1.29], [6.73, 0.43, 23.32], [8.23, 3.02, 1.29], [8.23, 3.02, 23.32], [9.73, 5.62, 1.29], [9.73, 5.62, 23.32], [2.24, 1.29, 2.48], [0.74, 0.43, 4.93], [3.72, 2.15, 7.36], [2.22, 1.28, 9.82], [0.78, 0.45, 12.26], [2.29, 1.32, 14.83], [3.75, 2.17, 17.26], [0.76, 0.44, 19.68], [2.25, 1.3, 22.14], [3.74, 3.89, 2.48], [2.23, 3.02, 4.93], [5.22, 4.73, 7.35], [3.74, 3.89, 9.78], [2.14, 3.17, 12.34], [3.77, 3.9, 14.83], [5.25, 4.76, 17.27], [2.26, 3.03, 19.68], [3.74, 3.89, 22.14], [5.23, 6.48, 2.48], [3.73, 5.61, 4.93], [6.72, 7.32, 7.35], [5.21, 6.45, 9.8], [3.74, 5.64, 12.32], [5.26, 6.49, 14.79], [6.75, 7.35, 17.26], [3.75, 5.62, 19.69], [5.24, 6.48, 22.14], [5.23, 1.29, 2.48], [3.73, 0.42, 4.93], [6.71, 2.15, 7.35], [5.25, 1.29, 9.78], [3.82, 0.26, 12.34], [5.27, 1.31, 14.83], [6.75, 2.17, 17.27], [3.75, 0.44, 19.68], [5.24, 1.3, 22.14], [6.73, 3.89, 2.48], [5.23, 3.02, 4.93], [8.22, 4.74, 7.34], [6.72, 3.88, 9.8], [5.25, 3.03, 12.34], [6.76, 3.9, 14.81], [8.24, 4.76, 17.27], [5.25, 3.03, 19.69], [6.74, 3.89, 22.14], [8.22, 6.48, 2.48], [6.72, 5.61, 4.93], [9.71, 7.34, 7.35], [8.21, 6.45, 9.8], [6.73, 5.58, 12.31], [8.25, 6.48, 14.82], [9.74, 7.35, 17.26], [6.74, 5.62, 19.68], [8.23, 6.48, 22.14], [8.23, 1.29, 2.48], [6.73, 0.43, 4.93], [9.7, 2.15, 7.35], [8.19, 1.28, 9.8], [6.76, 0.41, 12.32], [8.26, 1.31, 14.79], [9.74, 2.16, 17.26], [6.74, 0.44, 19.69], [8.23, 1.3, 22.14], [9.72, 3.88, 2.48], [8.22, 3.01, 4.93], [11.21, 4.74, 7.35], [9.69, 3.88, 9.8], [8.2, 3.03, 12.31], [9.74, 3.9, 14.82], [11.24, 4.76, 17.26], [8.24, 3.03, 19.68], [9.73, 3.89, 22.14], [11.22, 6.48, 2.47], [9.72, 5.61, 4.93], [12.69, 7.33, 7.34], [11.2, 6.46, 9.82], [9.71, 5.6, 12.32], [11.25, 6.49, 14.82], [12.74, 7.35, 17.26], [9.74, 5.62, 19.69], [11.22, 6.48, 22.14], [3.73, 2.16, 3.7], [2.23, 1.29, 6.14], [0.74, 0.42, 8.59], [3.91, 2.26, 10.99], [3.8, 2.19, 13.67], [0.77, 0.44, 16.02], [2.26, 1.3, 18.48], [3.75, 2.16, 20.92], [5.23, 4.74, 3.69], [3.73, 3.88, 6.14], [2.22, 3.0, 8.6], [5.22, 4.74, 11.01], [5.25, 4.76, 13.62], [2.26, 3.04, 16.03], [3.76, 3.9, 18.48], [5.24, 4.76, 20.92], [6.73, 7.34, 3.69], [5.22, 6.47, 6.14], [3.72, 5.61, 8.57], [6.69, 7.13, 10.94], [6.76, 7.33, 13.62], [3.76, 5.63, 16.04], [5.25, 6.49, 18.48], [6.74, 7.35, 20.92], [6.72, 2.15, 3.69], [5.22, 1.29, 6.14], [3.71, 0.42, 8.6], [6.72, 2.15, 11.01], [6.75, 2.16, 13.62], [3.76, 0.44, 16.03], [5.25, 1.3, 18.48], [6.74, 2.16, 20.92], [8.22, 4.75, 3.7], [6.72, 3.88, 6.14], [5.23, 3.02, 8.58], [8.21, 4.74, 11.01], [8.24, 4.75, 13.62], [5.26, 3.04, 16.04], [6.75, 3.9, 18.48], [8.24, 4.76, 20.92], [9.72, 7.34, 3.7], [8.22, 6.47, 6.14], [6.72, 5.59, 8.58], [9.72, 7.32, 11.01], [9.78, 7.34, 13.65], [6.75, 5.62, 16.03], [8.24, 6.48, 18.48], [9.73, 7.35, 20.92], [9.72, 2.16, 3.7], [8.22, 1.29, 6.14], [6.72, 0.41, 8.57], [9.52, 2.22, 10.94], [9.73, 2.18, 13.62], [6.76, 0.44, 16.04], [8.24, 1.3, 18.48], [9.73, 2.16, 20.92], [11.22, 4.75, 3.7], [9.71, 3.88, 6.14], [8.2, 3.02, 8.58], [11.2, 4.76, 11.01], [11.24, 4.8, 13.65], [8.25, 3.03, 16.03], [9.74, 3.89, 18.48], [11.23, 4.75, 20.92], [12.71, 7.34, 3.7], [11.21, 6.47, 6.14], [9.71, 5.6, 8.58], [12.72, 7.34, 11.01], [12.75, 7.36, 13.61], [9.74, 5.62, 16.04], [11.24, 6.49, 18.47], [12.73, 7.35, 20.92], [2.57, 1.48, 11.69]]}, "run_times": ["search for forms and paths on the learned potential PET-MAD, 2 runs (129 to 181 atoms): 46 to 2,128 s each on 16 vCPUs (AMD EPYC).", "r²SCAN relaxations of forms, paths and saddles in the DFT code, 26 runs (129 to 181 atoms): 230 to 13,869 s each on 8 vCPUs (AMD EPYC, AMD EPYC 9755, Intel Xeon, Intel Xeon 6975P-C).", "search for forms and paths on the learned potential PET-MAD, 20 runs (129 to 181 atoms): 2 to 3,432 s each on 8 vCPUs (AMD EPYC, Intel Xeon).", "r²SCAN single point, with a search for lower electronic states, in the DFT code, 11 runs (129 to 181 atoms): 29 to 54 s each on one H100.", "PBEsol stresses of the perfect crystal, for its lattice, in the DFT code (2 atoms): 5 s on 16 vCPUs (AMD EPYC).", "PBEsol single point, with a search for lower electronic states, in the DFT code, 5 runs (129 to 181 atoms): 19 to 32 s each on one H100.", "RPBE stresses of the perfect crystal, for its lattice, in the DFT code (2 atoms): 5 s on 16 vCPUs (AMD EPYC).", "RPBE single point, with a search for lower electronic states, in the DFT code, 5 runs (129 to 181 atoms): 18 to 30 s each on one H100.", "r²SCAN single point, with a search for lower electronic states, in the DFT code, 2 runs (128 to 180 atoms): 316 to 654 s each on 16 vCPUs (AMD EPYC).", "PBEsol single point, with a search for lower electronic states, in the DFT code, 2 runs (128 to 180 atoms): 151 to 348 s each on 16 vCPUs (AMD EPYC).", "RPBE single point, with a search for lower electronic states, in the DFT code, 2 runs (128 to 180 atoms): 141 to 411 s each on 16 vCPUs (AMD EPYC).", "r²SCAN relaxations of forms, paths and saddles in the DFT code, 5 runs (129 atoms): 23 to 41 s each on one H100.", "force constants on the learned potential PET-MAD, from which DFT's optimiser starts, 2 runs (129 atoms): 42 to 43 s each on 8 vCPUs (AMD EPYC 9755)."]}